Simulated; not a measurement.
{"formula": "BaYAgTe2Se", "space_group": "Cmcm", "property": "electric field gradients and quadrupole couplings", "method": {"name": "r²SCAN+rVV10", "program": "dft", "known_error": "In our tests on 74 crystals, 83 quadrupole couplings of various elements lay typically 10% from the measured ones, and within 25% four times in five, though small ones can be far off."}, "notes": ["The gradients are for atoms at rest. Vzz is the tensor's principal value of largest size. A coupling is the size of eQVzz/h, for the isotope's tabulated quadrupole moment Q (Stone, IAEA, INDC(NDS)-0833, 2021).", "Spin–orbit coupling is left out, which can move the gradients at and beside Te. In our tests it moved some heavy elements' by next to nothing, and Bi's in Bi₂Se₃ by over half.", "The remaining notes are on the crystal's structure and ground state.", "r²SCAN+rVV10 puts Cu's and Ag's filled d levels too high, so such a compound's gap is typically 0.6 to 1.1 eV too narrow, and can close.", "With spin–orbit coupling a gap in r²SCAN+rVV10 is usually too narrow, so it needn't be nearer the real one than the gap without."], "caution": "Some of these results are doubtful; see the notes after them.", "structure": {"cell": {"a": 4.451, "b": 14.774, "c": 10.949}, "sites": [["Ag", "4c", 0, 0.4733, 0.25], ["Ba", "4c", 0, 0.7381, 0.25], ["Y", "4a", 0, 0, 0], ["Te", "8f", 0, 0.3583, 0.0508], ["Se", "4c", 0, 0.0732, 0.25]], "relaxed_in": "r²SCAN+rVV10", "starting_structure": "a calculated one from the Open Quantum Materials Database"}, "values": {"sites": {"Ag": {"Vzz_1e21_V_per_m2": -0.78, "asymmetry": 0.21}, "Ba": {"Vzz_1e21_V_per_m2": 0.91, "asymmetry": 0.65, "Vzz_axis": "along b", "isotope": "137Ba", "quadrupole_coupling_size_MHz": 5.19, "highest_NQR_line_MHz": 2.77}, "Y": {"Vzz_1e21_V_per_m2": 1.5, "asymmetry": 0.81}, "Te": {"Vzz_1e21_V_per_m2": 12.0, "asymmetry": 0.2}, "Se": {"Vzz_1e21_V_per_m2": 7.17, "asymmetry": 0.96}}}, "ground_state": {"method": "r²SCAN+rVV10", "program": "dft", "energy_above_hull_meV_per_atom": 8, "magnetic_order": "none"}, "notes_on_the_results": {"notes": ["Where the asymmetry is near 1, Vzz's sign and axis say little."]}, "run_times": {"this_property": ["r²SCAN+rVV10 single point with electric field gradients (12 atoms, 120 k-points): 31 s on 4 vCPUs (AMD EPYC)."]}}